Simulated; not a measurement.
{"material": "amorphous SiO₂/largely crystalline HfO₂ with an oxide layer of 50% Ba and 50% Pa", "family": "dipole layers between amorphous silica and largely crystalline hafnia", "design": {"dopant": "Ba", "codopant": "Pa", "share": 50}, "added_cations_1e14_per_cm2": {"Ba": 3.63, "Pa": 3.63}, "method": "Learned potentials made this structure. NEP89 quenched the two films, and PET-MAD relaxed them, and then, with every mass set to 25 u, melted the middle of the stack at 5000 K, held it at 3200 K for 4.5 ps, cooled it to 1400 K in 9 ps and then to 100 K, and relaxed it. r²SCAN at 500 eV (PAW, Γ point, dipole correction) then relaxed it for up to 12 steps, towards 0.12 eV/Å. Atoms tagged 0 stayed where the potentials put them, and those tagged 2 moved as one body. The undoped stacks' and crystalline oxides' values were calculated beforehand in the DFT code, with the same PAW files. A threshold shift is the vacuum step of a blank, which is the same stack with a layer of HfO₂, less this stack's.", "check_against_measurements": "This method missed its check: for six elements, differences between mean shifts were 0.32 V off, where 0.25 was allowed and predicting no change gives 0.44. That supports a large change's direction, and not its size. The other quantities are unchecked. No measured shift was compared for Ba. No measured shift was compared for Pa.", "limits": "There is no silicon channel, gate metal or fixed charge, and the layer was put at the interface by hand. The potentials have no explicit long-range electrostatics. PET-MAD's energies favour large dipoles more than r²SCAN's do, so it probably exaggerates differences between layers. The slab's free faces can set its gap. The melt's height is fixed by an assumed volume for each oxide, which the added thickness mostly repeats.", "note": "This is one small glass. Its step scatters from glass to glass by 0.6 to 1.2 V, depending on the layer, so only the mean of many is a prediction. A state's shares are as the DFT code divides it among the atoms, and another division would give other shares.", "zero_of_the_shifts": "The blank only adds HfO₂ to HfO₂, which should shift nothing, yet its vacuum step lies 0.26 ± 0.05 V from that of the stack with no layer, for an unknown cause. So the zero of these shifts is unsure by about that much, and those from the blank were mostly more negative than the measured ones.", "threshold_shift_of_all_cells_V": {"mean": -0.665, "standard_error": 0.073, "cells": 128, "mean_from_the_stack_with_no_layer": -0.401}, "r2SCAN": {"vacuum_step_hafnia_less_silica_eV": -1.729, "slab_gap_eV": 3.058, "highest_filled_state_shares": {"Si": 0.0, "O": 0.73, "Hf": 0.02, "Pa": 0.24, "Ba": 0.01}, "lowest_empty_state_shares": {"Si": 0.0, "O": 0.13, "Hf": 0.01, "Pa": 0.85, "Ba": 0.0}, "threshold_shift_V": -0.184, "largest_force_left_eV_per_angstrom": 0.114, "dopants": {"Ba": {"effective_coordination_number": 6.63, "oxygen_bond_angstrom": 2.706, "share_of_its_oxygens_on_Si": 0.45, "share_of_its_oxygens_on_Hf": 0.45}, "Pa": {"effective_coordination_number": 5.83, "oxygen_bond_angstrom": 2.184, "share_of_its_oxygens_on_Si": 0.18, "share_of_its_oxygens_on_Hf": 0.68}}, "Si_O_Si_bridges": 44, "oxygens_on_one_Si": 8, "O_O_bonds": 0}, "structure_from_the_learned_potentials": {"cell_angstrom": [10.5, 10.5, 30.0], "elements": "Si Si O O O O Si Si O Si Si Si O O Si O O O O O Si Si Si O Si Si O O Si Si O Si O O O O O Si Si O O O O O O O O O O O Si O Si O O O Si O O O Si O O O O O O O O Si Si O O O O O O O O Hf Hf O Hf Hf O O Hf O O Hf Hf O O O Hf O O O O O O O Hf O O Hf Hf Hf Hf O O Hf Hf O O O Hf Hf O O O O O O Hf O O Hf Hf O O O O Hf O O Hf O O O Hf O Hf O Pa O O O Ba O O O O Ba Pa O Pa Pa Ba O Ba O O O O O", "tags": "0101000101110111110101010110000011101111000110111011010110100001100110101222221122222221122112121212111111122221122122211121221212122111112211111111111111111111111111", "positions_angstrom": [[0.085, 1.847, 6.518], [0.994, 8.064, 9.526], [5.733, 1.923, 9.18], [1.684, 4.265, 11.527], [9.48, 2.924, 5.886], [9.494, 8.159, 6.458], [8.336, 3.964, 6.513], [1.921, 8.716, 12.439], [6.788, 7.422, 6.228], [3.179, 3.636, 11.673], [6.802, 1.357, 10.257], [1.574, 1.357, 12.872], [6.843, 3.628, 5.939], [2.756, 5.037, 14.919], [4.846, 7.781, 11.51], [4.059, 4.488, 12.73], [5.582, 6.348, 11.688], [1.129, 8.033, 13.638], [8.656, 5.58, 6.409], [5.717, 7.714, 18.822], [0.212, 9.227, 6.809], [0.235, 3.531, 11.537], [4.4, 2.756, 8.785], [2.951, 2.163, 12.372], [8.275, 7.118, 6.89], [8.745, 7.115, 9.97], [1.21, 8.729, 10.968], [4.267, 8.167, 5.446], [3.259, 9.254, 6.196], [3.869, 7.798, 8.565], [1.657, 8.867, 6.085], [5.261, 3.991, 6.2], [7.183, 4.393, 12.59], [8.03, 5.923, 10.762], [5.351, 4.276, 14.994], [4.216, 2.88, 5.575], [5.928, 8.846, 12.078], [7.236, 1.104, 13.225], [7.115, 5.969, 12.142], [3.775, 3.37, 10.168], [1.594, 2.156, 5.968], [10.28, 0.24, 6.322], [2.362, 7.375, 8.993], [4.723, 8.004, 9.903], [2.032, 10.326, 12.745], [8.092, 7.309, 8.51], [8.31, 1.805, 9.848], [1.269, 1.739, 14.413], [6.426, 1.629, 11.856], [3.715, 9.208, 7.767], [8.422, 3.827, 13.448], [8.484, 8.42, 10.904], [5.203, 6.975, 6.125], [7.687, 6.906, 13.287], [8.313, 3.641, 8.094], [7.984, 10.228, 12.7], [7.321, 9.379, 11.453], [0.012, 2.103, 8.119], [10.338, 6.935, 9.718], [4.516, 6.73, 7.565], [3.172, 1.799, 6.246], [5.078, 5.465, 5.5], [3.427, 1.845, 7.856], [9.878, 4.192, 12.762], [10.048, 3.673, 10.098], [3.462, 0.288, 5.689], [4.916, 3.97, 7.812], [6.412, 0.841, 14.596], [6.872, 10.252, 10.162], [9.313, 2.744, 8.987], [4.196, 5.237, 14.254], [0.502, 9.185, 8.427], [10.407, 6.334, 17.121], [4.385, 4.211, 22.741], [1.908, 2.456, 24.499], [4.718, 5.961, 24.553], [9.967, 2.454, 24.553], [1.909, 5.958, 24.499], [4.43, 6.233, 17.112], [9.573, 5.878, 18.781], [3.275, 9.458, 23.026], [7.157, 9.46, 24.497], [5.862, 7.707, 24.127], [0.611, 4.203, 24.128], [4.385, 0.709, 22.742], [1.857, 7.709, 22.54], [0.61, 7.704, 24.127], [8.266, 5.887, 20.833], [7.279, 6.182, 16.69], [0.613, 0.704, 24.128], [8.526, 9.457, 23.026], [4.517, 9.154, 17.008], [5.717, 2.434, 20.342], [9.637, 0.705, 22.741], [4.348, 5.982, 19.127], [7.108, 7.704, 22.54], [8.121, 0.633, 18.679], [1.908, 9.456, 24.499], [0.207, 0.747, 19.054], [7.159, 5.96, 24.5], [8.222, 4.2, 18.701], [5.625, 4.332, 18.602], [6.9, 4.215, 20.361], [8.54, 7.707, 18.955], [2.968, 2.39, 20.75], [9.478, 9.53, 18.901], [1.612, 4.248, 20.403], [3.274, 5.96, 23.026], [5.86, 0.707, 24.128], [4.717, 9.457, 24.552], [7.155, 2.456, 24.498], [4.343, 9.358, 19.116], [6.785, 0.68, 16.839], [9.968, 5.955, 24.55], [1.857, 4.207, 22.543], [5.382, 2.233, 16.886], [8.524, 2.454, 23.027], [8.525, 5.955, 23.025], [4.715, 2.461, 24.554], [0.487, 9.169, 20.223], [10.323, 2.205, 17.126], [2.723, 2.413, 17.072], [9.635, 4.203, 22.742], [8.246, 2.444, 20.782], [3.275, 2.46, 23.026], [7.107, 0.706, 22.541], [0.483, 2.5, 20.716], [5.86, 4.208, 24.129], [9.628, 2.495, 19.149], [7.105, 4.209, 22.543], [7.87, 2.282, 16.572], [1.858, 0.71, 22.541], [9.636, 7.706, 22.738], [7.043, 7.674, 20.418], [7.259, 9.273, 16.35], [3.015, 5.95, 20.924], [6.854, 0.66, 20.391], [0.518, 6.159, 20.223], [4.386, 7.709, 22.739], [9.967, 9.455, 24.552], [1.652, 0.688, 20.466], [3.023, 4.366, 18.953], [1.786, 7.69, 20.505], [8.266, 9.524, 20.833], [6.872, 4.116, 16.542], [10.296, 9.518, 17.081], [5.764, 5.932, 20.608], [5.734, 9.437, 20.646], [2.185, 7.482, 16.057], [4.71, 6.773, 14.467], [8.369, 2.213, 13.506], [2.886, 0.436, 18.827], [8.454, 4.408, 14.949], [0.564, 4.194, 15.613], [1.184, 0.778, 16.717], [0.264, 4.13, 18.856], [5.767, 7.659, 16.336], [4.122, 2.439, 18.664], [4.031, 1.902, 14.753], [2.408, 10.098, 15.868], [9.207, 8.178, 14.643], [3.028, 7.695, 18.929], [5.607, 0.467, 18.636], [3.009, 9.477, 20.912], [3.411, 8.047, 12.204], [0.435, 1.933, 11.865]]}, "structure_after_r2SCAN": {"cell_angstrom": [10.5, 10.5, 30.0], "elements": "Si Si O O O O Si Si O Si Si Si O O Si O O O O O Si Si Si O Si Si O O Si Si O Si O O O O O Si Si O O O O O O O O O O O Si O Si O O O Si O O O Si O O O O O O O O Si Si O O O O O O O O Hf Hf O Hf Hf O O Hf O O Hf Hf O O O Hf O O O O O O O Hf O O Hf Hf Hf Hf O O Hf Hf O O O Hf Hf O O O O O O Hf O O Hf Hf O O O O Hf O O Hf O O O Hf O Hf O Pa O O O Ba O O O O Ba Pa O Pa Pa Ba O Ba O O O O O", "tags": "0101000101110111110101010110000011101111000110111011010110100001100110101222221122222221122112121212111111122221122122211121221212122111112211111111111111111111111111", "positions_angstrom": [[0.085, 1.847, 6.518], [0.985, 8.03, 9.487], [5.733, 1.923, 9.18], [1.747, 4.287, 11.482], [9.48, 2.924, 5.886], [9.494, 8.159, 6.458], [8.336, 3.964, 6.513], [2.025, 8.656, 12.338], [6.788, 7.422, 6.228], [3.223, 3.627, 11.591], [6.824, 1.31, 10.195], [1.671, 1.274, 12.677], [6.843, 3.628, 5.939], [2.972, 4.797, 14.824], [4.952, 7.749, 11.439], [4.199, 4.427, 12.569], [5.68, 6.309, 11.57], [1.29, 7.975, 13.568], [8.656, 5.58, 6.409], [6.03, 7.376, 18.484], [0.212, 9.227, 6.809], [0.322, 3.519, 11.444], [4.4, 2.756, 8.785], [3.016, 2.14, 12.236], [8.275, 7.118, 6.89], [8.805, 7.044, 9.92], [1.19, 8.627, 10.95], [4.267, 8.167, 5.446], [3.259, 9.254, 6.196], [3.869, 7.798, 8.565], [1.657, 8.867, 6.085], [5.261, 3.991, 6.2], [7.274, 4.303, 12.486], [8.148, 5.879, 10.788], [5.578, 4.02, 14.732], [4.216, 2.88, 5.575], [6.053, 8.808, 11.999], [7.437, 1.002, 13.06], [7.167, 5.901, 12.116], [3.762, 3.414, 10.092], [1.594, 2.156, 5.968], [10.28, 0.24, 6.322], [2.362, 7.375, 8.993], [4.782, 8.015, 9.854], [2.196, 10.276, 12.502], [8.092, 7.309, 8.51], [8.332, 1.792, 9.844], [1.39, 1.532, 14.243], [6.474, 1.533, 11.811], [3.715, 9.208, 7.767], [8.539, 3.748, 13.308], [8.582, 8.36, 10.827], [5.203, 6.975, 6.125], [7.623, 6.774, 13.373], [8.313, 3.641, 8.094], [8.186, 10.191, 12.481], [7.428, 9.34, 11.317], [0.012, 2.103, 8.119], [10.377, 6.85, 9.608], [4.516, 6.73, 7.565], [3.172, 1.799, 6.246], [5.078, 5.465, 5.5], [3.427, 1.845, 7.856], [9.987, 4.18, 12.677], [10.07, 3.702, 10.053], [3.462, 0.288, 5.689], [4.916, 3.97, 7.812], [6.677, 0.642, 14.436], [6.921, 10.208, 10.041], [9.313, 2.744, 8.987], [4.387, 5.007, 14.121], [0.502, 9.185, 8.427], [10.684, 6.059, 16.806], [4.741, 3.842, 22.363], [2.264, 2.087, 24.121], [5.073, 5.592, 24.175], [10.323, 2.085, 24.176], [2.264, 5.59, 24.122], [4.955, 5.786, 16.781], [9.843, 5.542, 18.454], [3.63, 9.089, 22.648], [7.513, 9.091, 24.12], [6.218, 7.338, 23.75], [0.967, 3.834, 23.751], [4.741, 0.34, 22.364], [2.213, 7.34, 22.162], [0.966, 7.336, 23.75], [8.616, 5.528, 20.476], [7.652, 5.926, 16.56], [0.969, 0.335, 23.751], [8.881, 9.088, 22.648], [4.876, 8.79, 16.659], [6.068, 2.06, 20.065], [9.993, 0.336, 22.363], [4.69, 5.629, 18.786], [7.463, 7.336, 22.163], [8.437, 0.281, 18.334], [2.264, 9.087, 24.121], [0.517, 0.393, 18.688], [7.515, 5.591, 24.122], [8.498, 3.876, 18.371], [5.894, 3.914, 18.37], [7.228, 3.839, 20.043], [8.874, 7.381, 18.64], [3.311, 2.015, 20.38], [9.805, 9.193, 18.565], [1.906, 3.916, 20.015], [3.63, 5.591, 22.648], [6.216, 0.338, 23.75], [5.072, 9.088, 24.175], [7.511, 2.087, 24.12], [4.684, 9.0, 18.761], [7.07, 0.416, 16.547], [10.324, 5.586, 24.173], [2.213, 3.838, 22.165], [5.623, 1.967, 16.585], [8.88, 2.085, 22.649], [8.88, 5.586, 22.648], [5.07, 2.092, 24.176], [0.844, 8.825, 19.866], [10.54, 1.82, 16.766], [2.968, 2.048, 16.796], [9.991, 3.834, 22.364], [8.6, 2.081, 20.427], [3.63, 2.091, 22.648], [7.463, 0.338, 22.164], [0.834, 2.152, 20.294], [6.215, 3.84, 23.752], [9.93, 2.141, 18.738], [7.46, 3.84, 22.165], [8.091, 2.081, 16.407], [2.213, 0.341, 22.163], [9.991, 7.337, 22.361], [7.37, 7.332, 20.056], [7.607, 9.002, 16.106], [3.357, 5.608, 20.555], [7.193, 0.316, 20.046], [0.85, 5.811, 19.85], [4.742, 7.34, 22.362], [10.323, 9.086, 24.175], [1.962, 0.308, 20.092], [3.324, 4.029, 18.599], [2.13, 7.331, 20.132], [8.621, 9.18, 20.483], [7.029, 3.878, 16.352], [10.691, 9.094, 16.779], [6.111, 5.588, 20.264], [6.084, 9.089, 20.292], [2.565, 7.276, 15.807], [4.859, 6.564, 14.282], [8.539, 2.136, 13.319], [3.201, 0.071, 18.481], [8.602, 4.259, 14.825], [0.782, 3.893, 15.461], [1.47, 0.432, 16.36], [0.544, 3.802, 18.463], [6.168, 7.345, 15.96], [4.409, 2.072, 18.366], [4.275, 1.573, 14.43], [2.817, 9.918, 15.462], [9.564, 7.534, 14.749], [3.36, 7.325, 18.536], [5.89, 0.16, 18.316], [3.368, 9.09, 20.536], [3.518, 7.997, 12.135], [0.527, 1.913, 11.72]]}, "run_times": ["melt and quench of 2 cells with the learned potential PET-MAD, 64 runs (166 atoms): 2,533 to 7,048 s each on 4 vCPUs (AMD EPYC, Intel Xeon).", "r²SCAN relaxation, 128 runs (166 atoms): 292 to 1,799 s each on 16 vCPUs (AMD EPYC, Intel Xeon).", "HSE06 single point, 4 runs (166 atoms): 450 to 884 s each on 16 vCPUs (AMD EPYC, Intel Xeon)."]}